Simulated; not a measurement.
{"property": "capture of carriers at a defect's level", "host": "monoclinic ZrO₂", "formula": "ZrO2", "space_group": "P2_1/c", "defect": "Re on a site of Zr", "symbol": "Re_Zr", "level": "(+1/0)", "series": ["Capture at the levels of Re_Zr in monoclinic ZrO₂", "Capture at the (+1/0) level of Re_Zr in monoclinic ZrO₂, alone and with a neighbouring defect", "Capture at the (+1/0) level of defects on a site of Zr in monoclinic ZrO₂", "Capture at the (+1/0) level of Re on a cation's site, in several hosts"], "method": "Every value is calculated by DFT, and not measured, in our plane-wave PAW DFT code. Each is under its method's name: the screened hybrid HSE06; DD-r²SCAN, which is r²SCAN with a share of 1/ε∞ = 0.206 of unscreened exact exchange; the middle-range hybrid HISS; or plain r²SCAN, whose gap is too narrow. The cell has 144 sites, on r²SCAN's lattice, with one mean-value k-point and smooth cutoffs centred on 510 eV (HSE06 and HISS) and 540 eV (DD-r²SCAN and r²SCAN). Each charge's start came from a search of many sites, shapes and spins in r²SCAN and HSE06. HSE06 relaxed those starts. To find two states that a downhill path joins, one charge's structure is then given the other charge and relaxed. Each method relaxed both states at those spins, and followed each along the line through the minima, with closed shells kept unpolarised. Lower electronic states were searched for at both minima's structures, and not at the other points. The points take a looser SCF tolerance than the default, which moved a test's energy by under 0.2 meV. Where the carrier leaves its orbital on the defect, the difference of the two curves is extended as a straight line. Levels have Kumagai and Oba's correction (Phys. Rev. B 89, 195205), and count from that method's own band edges. The ions beyond the cell are added, as a second vibration that a point charge displaces, to the relaxation energies, Huang–Rhys factors, light, barriers and cross-sections. Cross-sections follow Alkauskas, Yan and Van de Walle (Phys. Rev. B 90, 075202), on each method's anharmonic curves. All take HSE06's electron–phonon coupling with the bands within 26 meV of the edge, uncorrected for the cell's charge, and a point charge's Sommerfeld factor at HSE06's harmonic mean mass. That analysis is by our own code. There is no spin–orbit coupling, dispersion term, vibrational entropy or narrowing of the gap by vibrations.", "lab_check": {"result": "This kind missed most of the marks that were set before it was compared with measurements. Only its levels passed. The figures are HSE06's, mostly for Si, Ge and GaN, and no gate oxide or silicon nitride was checked.", "levels": "Passed in HSE06 and DD-r²SCAN, and missed in the other two. 55 of 57 were found, and missed by 0.13 eV on average (10% of the gap), and by up to 0.67. DD-r²SCAN's missed by 0.13, HISS's by 0.18 and r²SCAN's by 0.28. Differences within a host missed by 0.14 eV, which is 90% of their mean size, though those over 0.2 eV had the right sign in 93% of pairs. The only three in oxides (Ga₂O₃ and ZnO) were all about 0.4 eV too shallow (34 to 71% of their depth). HSE06's gaps of GaN and AlN are 8% too narrow, and the other hybrids' 5 to 16% too wide. Oxides' gaps may be further off.", "relaxation_energies": "Missed. 20 were too large by 0.17 eV on average (53% of the measured mean), as an offset and not a factor, and the other hybrids' were larger still. In GaN about 0.07 eV of that comes from how the measured ones are defined. Changes within a host were good to 28%, and those over 0.1 eV had the right sign in 96% of pairs. Ten phonon energies were 37% too low, largely as they leave out the ions beyond the cell.", "light": "Missed. All 16 energies were too low, by 0.45 eV on average (17%; DD-r²SCAN's missed by 12% and HISS's by 11%) and by up to 1.3 in ZnO, though changes over 0.2 eV within a host all had the right sign. Ten widths in GaN were within 11% on average, but their order was unreliable.", "cross_sections": "Missed badly. 30 of 44 got a value. The 16 that release under three times their relaxation energy were off by a median factor of 10, and by up to 10⁵. The other 14 were off by a median factor of about 6,000, and by up to 10¹⁰ or more, nearly all too low, as were all 7 at attractive centres.", "barriers": "Missed. The cross-sections' own had a value for only 11, which missed by 0.02 eV on average, or as much as their size. Of the 16 classical barriers on the curves, 8 were under 0.1 eV, and the rest were 0.12 to 2.3 eV. So a high barrier or a small cross-section here doesn't show that the real capture is slow."}, "known_error": "A random sample, of 69 levels of 25 defects, was repeated in HSE06 in a cell about twice as large, at one k-point. In gaps over 2 eV the levels moved by 0.3% of the gap on average, the relaxation energies by 1.5% of their mean and the barriers by 5% of theirs. In narrower gaps those were 1.3%, 7% and 27%, the last mostly in a few cases. Cross-sections typically moved under twofold, but at worst by over 10⁵ (in Ge). By the later, fuller set of those repeats, about one in nine distances between the minima, and one in seven Huang–Rhys factors, moved by 10% or more. Searching 26 crossings in all coordinates changed their barriers by about 20% of their mean, and lowered 5 by over 0.1 eV. In a small cell, VASP's HSE06 repeated 172 sums of the two relaxation energies to 0.3% of their mean in the wider gaps, and to 0.5% in the narrower. In one more it ended in another electronic state, and was 55% higher. A barrier that rests on an extended curve is rough. Searching 47 defects again, with three times the random moves, found a state that was over 0.1 eV lower at 5 of their 154 stable charges (3%), all in oxides.", "definitions": "Q is the mass-weighted distance along the straight line from the higher charge's minimum (x = 0) to the lower's (x = 1). A charge's relaxation energy is its energy at the other's structure above its own minimum. Its phonon energy is from the cell's curvature along Q about that minimum, and its Huang–Rhys factor counts the phonons in its relaxation. A barrier on the curves is the least classical energy at which the two states meet, with the carrier at its band's edge. Tunnelling or a crossing off the line can make a real activation energy far lower, and a repulsive centre's field adds to it. Marcus's is (released − λ)²/4λ, for the mean relaxation energy λ, where the two are within twofold. A capture is inverted if it releases more than the final charge's relaxation energy. Light's energies are vertical ones, between the level and that band's edge. They're given where they lie in the gap and both charges keep the carrier on the defect, and don't show that it glows. A width is at half height, for a Gaussian. It takes one vibration along the line for all those in the cell, and so is narrower than they would give wherever soft and stiff ones both take part. A cross-section is for direct capture by many phonons alone, into one final structure, and is the coefficient over √(3kT/m), with the density-of-states mass. It leaves out capture through excited or hydrogen-like states, other vibrations, Auger capture and light, so a real one can be far larger. The carrier is taken to be in its band, though many oxides trap holes by themselves. A host's atom between the sites, with an empty site beside it, has sometimes just swung aside by about 1 Å, with its bonds whole. A small v is a vacancy.", "notes_with_values_in_HSE06_unless_they_name_another_method": ["In this host HSE06 traps a hole with no defect, about 0.18 eV from its band's edge. So a defect binds one only by as much as its level is deeper than that.", "Some of these results are doubtful; see the notes after them."], "band_gap_eV": {"HSE06": 5.29, "DD-r²SCAN": 6.01, "HISS": 6.14, "r²SCAN": 4.15}, "level_above_valence_band_eV": {"HSE06": 2.96, "DD-r²SCAN": 3.22, "HISS": 3.32, "r²SCAN": 2.43}, "distance_between_the_minima_u½Å": {"HSE06": 4.19, "DD-r²SCAN": 4.17, "HISS": 4.17, "r²SCAN": 4.03}, "longest_move_of_an_atom_Å": {"HSE06": 0.44, "DD-r²SCAN": 0.43, "HISS": 0.44, "r²SCAN": 0.41}, "part_of_each_relaxation_energy_from_ions_beyond_the_cell_eV": 0.27, "states": [{"charge": 1, "net_spin_μB": 2, "structure_in_HSE06": "One Re lies on a 7-fold site of Zr, with 7 O at 1.94 to 2.13 Å.", "relaxation_energy_eV": {"HSE06": 1.39, "DD-r²SCAN": 1.42, "HISS": 1.48, "r²SCAN": 1.3}, "phonon_energy_meV": {"HSE06": 34, "DD-r²SCAN": 34, "HISS": 35, "r²SCAN": 33}, "Huang_Rhys_factor": {"HSE06": 36.0, "DD-r²SCAN": 37.0, "HISS": 37.0, "r²SCAN": 34.0}}, {"charge": 0, "net_spin_μB": 3, "structure_in_HSE06": "One Re lies on a 7-fold site of Zr, with 6 O at 1.96 to 2.14 Å.", "relaxation_energy_eV": {"HSE06": 1.66, "DD-r²SCAN": 1.7, "HISS": 1.82, "r²SCAN": 1.45}, "phonon_energy_meV": {"HSE06": 25, "DD-r²SCAN": 25, "HISS": 26, "r²SCAN": 24}, "Huang_Rhys_factor": {"HSE06": 60.0, "DD-r²SCAN": 61.0, "HISS": 63.0, "r²SCAN": 53.0}}], "electron_capture": {"reaction": "Re_Zr(+1) + e⁻ → Re_Zr(0)", "centre": "attractive", "energy_released_eV": {"HSE06": 2.33, "DD-r²SCAN": 2.79, "HISS": 2.81, "r²SCAN": 1.73}, "barrier_rests_on_an_extended_curve_in": "HSE06, DD-r²SCAN and r²SCAN", "barrier_on_the_curves_eV": {"r²SCAN": 0.02}, "Marcus's_barrier_eV": {"HSE06": 0.11, "DD-r²SCAN": 0.24, "HISS": 0.2, "r²SCAN": 0.02}, "emitted_light_eV": {"HSE06": 0.67, "DD-r²SCAN": 1.09, "HISS": 0.99, "r²SCAN": 0.28}, "its_width_at_0_K_eV": {"DD-r²SCAN": 0.57, "HISS": 0.6}, "absorbed_light_that_frees_the_carrier_eV": {"HSE06": 3.72, "DD-r²SCAN": 4.21, "HISS": 4.29, "r²SCAN": 3.03}, "doubts_on_the_cross_section": "With the coupling at Re_Zr(+1) instead, HSE06 gives 6.6e-18 cm². An attractive centre often captures much faster through its hydrogen-like states. A value over 1.4e-14 cm² passes what s-wave scattering allows at 300 K, so it only shows that the capture is very fast.", "direct_multiphonon_cross_section_at_300_K_cm²": {"HSE06": 4.7e-15, "DD-r²SCAN": 1.2e-16, "HISS": 4.7e-16, "r²SCAN": 3.6e-14}, "its_range_among_the_hybrids_in_decades": 1.6, "in_HSE06": {"coupling_eV_per_u½Å": 0.01, "coupling_taken_at": "Re_Zr(0)", "Sommerfeld_factor_at_300_K": 9.7, "coefficient_at_300_K_cm³_per_s": 3.2e-08, "cross_section_cm²": {"150 K": 5.5e-15, "450 K": 5e-15}, "its_activation_energy_near_300_K_eV": 0.0}}, "hole_capture": {"reaction": "Re_Zr(0) + h⁺ → Re_Zr(+1)", "centre": "neutral", "energy_released_eV": {"HSE06": 2.96, "DD-r²SCAN": 3.22, "HISS": 3.32, "r²SCAN": 2.43}, "barrier_rests_on_an_extended_curve_in": "HSE06, DD-r²SCAN, HISS and r²SCAN", "barrier_on_the_curves_eV": {"HSE06": "0.5 to 0.8, by where the extension begins", "DD-r²SCAN": "0.6 to 0.9, by where the extension begins", "HISS": "0.6 to 1.0, by where the extension begins"}, "Marcus's_barrier_eV": {"HSE06": 0.34, "DD-r²SCAN": 0.44, "HISS": 0.42, "r²SCAN": 0.2}, "emitted_light_eV": {"HSE06": 1.57, "DD-r²SCAN": 1.8, "HISS": 1.84, "r²SCAN": 1.13}, "its_width_at_0_K_eV": {"HSE06": 0.45, "DD-r²SCAN": 0.46, "HISS": 0.46, "r²SCAN": 0.45}, "absorbed_light_that_frees_the_carrier_eV": {"HSE06": 4.62, "DD-r²SCAN": 4.92, "HISS": 5.15, "r²SCAN": 3.87}, "direct_multiphonon_cross_section_at_300_K_cm²": {"r²SCAN": 5.1e-19}, "in_HSE06": {"coupling_eV_per_u½Å": 0.0066, "coupling_taken_at": "Re_Zr(+1)", "Sommerfeld_factor_at_300_K": 1.0}}, "agreement_between_methods": {"the_level_lies": {"in the gap's upper half": "HSE06, DD-r²SCAN, HISS and r²SCAN"}, "the_electron's_capture_is": {"inverted": "HSE06, DD-r²SCAN, HISS and r²SCAN"}, "the_hole's_capture_is": {"inverted": "HSE06, DD-r²SCAN, HISS and r²SCAN"}, "range_of_λ_among_the_hybrids_as_percent_of_its_mean": 8}, "atoms_in_HSE06": {"orbital_that_takes_the_carrier": "By Löwdin's projections at x = 0.5 and one k-point, which can make like atoms differ, it has 62% on Re1 (mostly d), 9% on O6 (mostly p) and 5% on O1 (mostly p), and 1% on the half of the atoms that is furthest from the defect.", "bonds_and_near_distances_that_change_most_Å_from_+1_to_0": ["O6–Re1 2.126 → 2.785", "O6–Zr3 2.314 → 2.156", "O6–Zr2 2.204 → 2.073", "O6–Zr4 2.205 → 2.082", "Zr5–O1 2.143 → 2.054", "Zr1–O8 2.267 → 2.207"], "columns": "atom | place at x = 0, in Å from the defect's middle | move to x = 1, in Å | moments at x = 0 and 1, in μB | Bader charges likewise", "nearest_atoms": ["Re1 | 0.00 0.00 0.00 | -0.10 0.10 -0.17 | 1.51 2.33 | 2.65 2.33", "O1 | -1.60 1.08 -0.22 | -0.15 0.06 -0.05 | 0.07 0.10 | -1.23 -1.27", "O2 | -1.19 -1.42 0.75 | 0.06 0.02 -0.01 | 0.09 0.08 | -1.25 -1.29", "O3 | -0.75 -0.67 -1.73 | -0.06 -0.01 -0.13 | 0.04 0.07 | -1.25 -1.27", "O4 | 1.50 -1.08 -0.91 | 0.01 0.01 0.02 | 0.05 0.06 | -1.30 -1.35", "O5 | 0.60 1.43 1.39 | 0.05 -0.08 0.00 | 0.05 0.06 | -1.31 -1.35", "O6 | 1.06 -0.97 1.57 | 0.21 -0.24 0.30 | 0.02 0.03 | -1.30 -1.34", "O7 | 1.02 1.48 -1.15 | 0.00 0.05 -0.05 | 0.03 0.05 | -1.33 -1.34", "Zr1 | -2.50 0.43 -2.16 | -0.06 0.03 -0.03 | 0.01 0.02 | 2.74 2.73", "Zr2 | -0.46 -2.15 2.65 | 0.05 0.02 0.02 | 0.01 0.02 | 2.73 2.73", "Zr3 | 2.24 -2.62 0.45 | -0.03 0.04 0.04 | 0.01 0.01 | 2.73 2.74", "Zr4 | 1.79 0.45 3.08 | 0.01 -0.06 0.00 | 0.01 0.01 | 2.73 2.73", "Zr5 | -2.91 2.62 0.49 | -0.03 0.01 -0.01 | 0.01 0.03 | 2.74 2.73", "O8 | -3.63 1.49 -3.81 | -0.01 -0.01 0.00 | 0.00 0.00 | -1.39 -1.39"]}, "curves_in_HSE06": {"columns": "x | Q in u½Å | the cell's energy in eV above its own minimum, of Re_Zr(+1) | of Re_Zr(0). Brackets mark a point that the curve leaves out, as one charge's electrons are changing their state there or before it, and a dash one that wasn't obtained.", "points": ["-0.73 | -3.05 | 2.677 | –", "-0.59 | -2.46 | 1.462 | –", "-0.42 | -1.78 | 0.641 | (2.871)", "-0.29 | -1.21 | 0.256 | (2.429)", "0.00 | 0.00 | 0.000 | 1.387", "0.25 | 1.05 | 0.117 | 0.748", "0.50 | 2.10 | 0.385 | 0.324", "0.75 | 3.14 | 0.729 | 0.080", "1.00 | 4.19 | 1.121 | 0.000", "1.33 | 5.58 | (1.620) | 0.137", "1.69 | 7.10 | – | 0.596", "2.07 | 8.67 | – | 1.395", "2.46 | 10.33 | – | 2.598"]}, "host_crystal": {"primitive_cell_Å": ["5.1534 0.0000 -0.0098", "0.0000 5.2249 0.0000", "-0.8617 0.0000 5.2606"], "supercell_matrix": [[-1, -2, -1], [1, -2, 1], [-2, 1, 1]], "nearest_image_Å": 12.5, "means_over_directions_in_r²SCAN": {"optical_permittivity": 4.86, "static_permittivity": 20.1, "mean_longitudinal_optical_phonon_meV": 87}, "masses_of_one_band_and_valley_in_HSE06": {"electron": {"density_of_states": 3.1, "harmonic_mean": 1.4}, "hole": {"density_of_states": 3.3, "harmonic_mean": 2.6}}}, "notes_on_the_results": {"notes_with_values_in_HSE06_unless_they_name_another_method": ["At the other charge's structure Re_Zr(0) has a lower electronic state than the one whose values are given: by 0.27 eV in HSE06 (net spin 1 μB), 0.14 eV in DD-r²SCAN (net spin 1 μB), 0.26 eV in HISS (net spin 1 μB) and 0.22 eV in r²SCAN (net spin 1 μB)."]}, "run_times": ["HSE06 relaxation and search for lower electronic states in our DFT code, 2 runs (144 atoms): 28 s each on one H200.", "HSE06 relaxation and search for lower electronic states in our DFT code (144 atoms): 37 s on one H100.", "HSE06 in our DFT code: both charges' relaxations, the points of both curves, and the searches for lower electronic states (144 atoms): 231 s on one H100.", "HSE06 relaxation of the perfect supercell, and band edges in the primitive cell, in our DFT code (144 atoms): 16 s on one H200.", "HSE06 electron–phonon couplings with the band edges in our DFT code (144 atoms): 162 s on one H100.", "DD-r²SCAN in our DFT code: both charges' relaxations, the points of both curves, and the searches for lower electronic states (144 atoms): 299 s on one H100.", "DD-r²SCAN relaxation of the perfect supercell, and band edges in the primitive cell, in our DFT code (144 atoms): 24 s on one H200.", "HISS in our DFT code: both charges' relaxations, the points of both curves, and the searches for lower electronic states (144 atoms): 310 s on one H100.", "HISS relaxation of the perfect supercell, and band edges in the primitive cell, in our DFT code (144 atoms): 33 s on one H200.", "r²SCAN in our DFT code: both charges' relaxations, the points of both curves, and the searches for lower electronic states (144 atoms): 1,457 s on 32 vCPUs (Intel Xeon).", "r²SCAN relaxation of the perfect supercell, and band edges in the primitive cell, in our DFT code (144 atoms): 12 s on 32 vCPUs (AMD EPYC)."]}